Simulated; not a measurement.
{"formula": "CuSO4·5H2O", "space_group": "P-1", "property": "relaxed structure and ground state", "method": {"name": "PBE", "program": "dft", "in_general": "The crystal is relaxed with density functional theory in a plane-wave PAW code, using PBE, a GGA functional, with spin. DFT starts from a learned potential's guess (PET-MAD or PET-OMat) where that lies near the starting structure, and from the starting structure too where the guess goes far. A few collinear magnetic orders are tried wherever a moment survives, and the relaxation keeps the starting symmetry unless such an order lowers it. All this is at 0 K, for perfectly ordered crystals, without zero-point energy, spin–orbit coupling, a Hubbard U or long-range dispersion forces."}, "values": {"volume_Å3_per_atom": 9.23, "density_g_per_cm3": 2.14, "formation_energy_eV_per_atom": -1.04, "band_gap_eV": 0.99, "least_direct_gap_eV": 1.01, "magnetic_order": "ferromagnetic", "net_spin_moment_μB_per_formula_unit": 1.0, "largest_atomic_spin_moment_μB": 0.68}, "structure": {"cell": {"a": 5.989, "b": 6.063, "c": 11.347, "alpha": 78.89, "beta": 81.96, "gamma": 74.4}, "sites": [["Cu", "1a", 0, 0, 0], ["Cu", "1g", 0, 0.5, 0.5], ["H", "2i", 0.0314, 0.2372, 0.699], ["H", "2i", 0.135, 0.2926, 0.0946], ["H", "2i", 0.1448, 0.6574, 0.8782], ["H", "2i", 0.2545, 0.7741, 0.5026], ["H", "2i", 0.2464, 0.6184, 0.6343], ["H", "2i", 0.3422, 0.8609, 0.3115], ["H", "2i", 0.2932, 0.1909, 0.6296], ["H", "2i", 0.371, 0.0693, 0.3681], ["H", "2i", 0.3174, 0.2016, 0.8708], ["H", "2i", 0.4128, 0.9179, 0.8818], ["S", "2i", 0.3994, 0.4758, 0.2213], ["O", "2i", 0.0087, 0.7299, 0.9316], ["O", "2i", 0.1547, 0.6942, 0.5653], ["O", "2i", 0.1229, 0.2259, 0.6198], ["O", "2i", 0.2359, 0.711, 0.1988], ["O", "2i", 0.2737, 0.0516, 0.8898], ["O", "2i", 0.349, 0.36, 0.3471], ["O", "2i", 0.3817, 0.3284, 0.1323], ["O", "2i", 0.4076, 0.8962, 0.3785], ["O", "2i", 0.3542, 0.4946, 0.7933]], "relaxed_in": "PBE", "starting_structure": "a calculated one from the Materials Project", "before_relaxation": {"space_group": "P-1", "cell": {"a": 5.971, "b": 6.057, "c": 10.837, "alpha": 77.61, "beta": 82.36, "gamma": 72.98}, "sites": [["Cu", "1a", 0, 0, 0], ["Cu", "1g", 0, 0.5, 0.5], ["H", "2i", 0.0646, 0.2029, 0.7028], ["H", "2i", 0.1204, 0.3038, 0.0991], ["H", "2i", 0.1644, 0.6391, 0.8808], ["H", "2i", 0.2358, 0.7827, 0.5094], ["H", "2i", 0.2543, 0.6005, 0.6419], ["H", "2i", 0.3062, 0.9056, 0.3048], ["H", "2i", 0.3226, 0.1673, 0.6273], ["H", "2i", 0.3368, 0.1042, 0.3695], ["H", "2i", 0.3431, 0.1832, 0.8766], ["H", "2i", 0.4307, 0.8949, 0.8927], ["S", "2i", 0.3771, 0.5081, 0.215], ["O", "2i", 0.0192, 0.7419, 0.9169], ["O", "2i", 0.1484, 0.6884, 0.5745], ["O", "2i", 0.1497, 0.2063, 0.6179], ["O", "2i", 0.2046, 0.7436, 0.1898], ["O", "2i", 0.2965, 0.0344, 0.9039], ["O", "2i", 0.3361, 0.3913, 0.3482], ["O", "2i", 0.3619, 0.3593, 0.1246], ["O", "2i", 0.3739, 0.93, 0.3772], ["O", "2i", 0.3785, 0.4588, 0.8023]]}}, "measured": ["Measured at an unlisted temperature: a = 5.986 Å, b = 6.141 Å, c = 10.736 Å, α = 77.33°, β = 82.27° and γ = 72.57° (Bacon and Titterton, Zeitschrift für Kristallographie, 1975; COD 9008253). The relaxed volume is 5.8% larger. In the measured cell, the relaxed fractional coordinates put the farthest atom 0.31 Å from its measured place."], "notes_on_the_results": {"notes": ["Relaxed CuSO₄·5H₂O: space group P-1, 42 atoms in the primitive cell, 9.23 Å³ per atom, 2.14 g/cm³", "Neighbours: Cu1 has 4 O (2 at 1.93 and 2 at 1.98 Å) [CuO₄ square]. Cu2 has 6 O (4 at 1.98 and 2 at 2.59 Å). H1, H5, H6 and H9 have 1 O at 0.98 to 0.99 Å, and face 1 O at 1.83 to 1.96 Å (O–H···O 155 to 166°). H2, H3, H4, H7, H8 and H10 have 1 O at 1.00 Å, and face 1 O at 1.67 to 1.72 Å (O–H···O 168 to 177°). S has 4 O (1 at 1.49, 2 at 1.50 and 1 at 1.52 Å). O1, O2, O3 and O5 have 2 H at 0.99 to 1.00 Å (108 to 112° apart) and 1 Cu at 1.93 to 1.98 Å. O4, O7 and O9 have 1 S at 1.50 to 1.52 Å. O6 has 1 S at 1.49 Å and 1 Cu at 2.59 Å (S–O–Cu 127°). O8 has 2 H at 0.98 and 1.00 Å (106° apart).", "The strongest bonds, judged by their lengths, form separate CuO₄H₈, SO₄ and H₂O groups, and the shortest contact between those is H–O at 1.67 Å. Between atoms other than H it is Cu–O at 2.59 Å.", "DFT ends in this structure both from the starting structure and from a learned potential's guess.", "Formation energy: −1.040 eV per atom, from fcc Cu (space group Fm-3m), H₂ molecules, orthorhombic S₈ (space group Fddd) and O₂ molecules.", "Magnetism: undecided, since the lowest states are too close to rank with confidence. One has opposed spins and no net moment, and the results here are for another, which is ferromagnetic, with a net moment of 1.00 μB per formula unit (μ₀M = 0.060 T). The moments within atomic spheres, whose radii are about 0.4 of each atom's shortest bond and so grow with it, are Cu1 0.68, Cu2 0.68, O1 0.03, O2 0.03, O3 0.03 μB.", "No state is clearly lower than this one, of those found from 13 collinear starts. On the structure relaxed from parallel spins, rougher runs with fewer k-points give the states these energies in meV per Cu, by the share of pairs that are opposed: none of Cu1–Cu2 at 5.90 Å, all of Cu1–Cu1 at 5.99 Å and all at 6.06 Å, −0.5; half of Cu1–Cu2 at 5.90 Å, all of Cu1–Cu1 at 5.99 Å and all at 6.06 Å, −0.5; all of Cu1–Cu2 at 5.90 Å, all of Cu1–Cu1 at 5.99 Å and all at 6.06 Å, −0.5; parallel, 0. With the full k-points, and relaxed only where that promised a gain, the best other state lies 0.5 meV per Cu lower. That is within these runs' error, and here parallel spins are shown. The list leaves out further states, from −0.4 up.", "Band gap (PBE): 0.99 eV, indirect, from the zone-boundary point k = (0, 0.5, 0.5) to the zone-boundary point k = (0.5, 0, 0.5). Both edges belong to the minority spin. The least direct gap within one spin is 1.01 eV, at the zone-boundary point k = (0.5, 0, 0). Here k is in the reciprocal axes of the conventional cell."]}, "run_times": {"this_calculation": ["The learned potential PET-MAD, first guess at the structure, which DFT may not use (42 atoms): 33 s on 4 vCPUs (AMD EPYC).", "PBE single point, 19 runs: from 4 s (42 atoms, 32 k-points, light settings) to 40 s (84 atoms, 18 k-points, spin-polarised, light settings) on 16 vCPUs, summing to 4.0 min.", "PBE relaxation, 7 runs (spin-polarised): from 16 s (42 atoms, 112 k-points, 2 steps) to 58 s (42 atoms, 120 k-points, 2 steps) on 16 vCPUs, summing to 3.7 min.", "PBE single point with band energies, 2 runs (42 atoms, 120 k-points, spin-polarised): 23 s (bands at 73 k-points) and 39 s (bands at 209 k-points) on 16 vCPUs (AMD EPYC).", "Together these used 2.3 vCPU-hours."]}}